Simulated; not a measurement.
{"material": "amorphous Zr₆₆La₃₄ oxide", "family": "optical oxide films and glasses", "design": {"base": "Zr", "second": "La", "second_percent": 34, "third": null, "third_percent": 0, "fourth": null, "fourth_percent": 0}, "nominal_atomic_percent": {"La": 12.01, "O": 64.66, "Zr": 23.32}, "method": "One cell of this glass, which learned potentials quenched from the melt and DFT then relaxed. One cell's values scatter about the glass's. Springs kept the hot anions from pairing. So fast a quench leaves more disorder than a real glass has, and the composition may really crystallise or unmix. VASP then calculated the cells in r²SCAN+rVV10 at one k-point, without spin. A cell counts as relaxed if no force is over 0.15 eV/Å. A learned potential proposes how the ions follow a strain or a field, and directions in which it slides are pinned. That can leave one cell's modulus a fifth too high. The moduli are Voigt's averages, an upper bound. Neighbours are counted within 1.32 times the cation's usual distance to its three nearest anions, and their means are over the cations. The mean bond length averages each kind of bond's median. The formation energy is from the elements' crystals and molecules, whose runs had their own cutoff and k-meshes, with no correction. The electrons' responses are plain r²SCAN's. The spectrum is of independent electrons on a finer mesh, with the empty bands raised by HSE06's shift. Tauc's line is fitted where α is 30,000 to 200,000 per cm, and no gap is given where it ends well below the cells' lowest transitions. The index is at 633 nm, from ε∞ in a finite field, with that spectrum's dispersion.", "check_against_measurements": {"summary": "Against measurements on dense films and bulk glasses of oxides and oxynitrides, this method's mean error, and its root-mean-square error in a change, were: density 1% low and 5% (45 cases); Young's modulus 18% low and 21% (29 cases); index 1% high and 3% (34 cases); dielectric constant κ 3% low and 37% (76 cases); Tauc gap 13% low and 23% (31 cases, and 1 with no value). Over amorphous materials of all sorts, they were 1% high and 2% for 50 bond lengths, and 1% high and 13% for 53 coordination numbers. No formation energy or thermal conductivity was compared.", "properties": {"density": {"bar": "met", "least_change_taken_as_resolved": "12%"}, "Young's modulus": {"bar": "missed, with an error in a change of 21% (23% among films), against a bar of 11% and 64% for predicting no change", "least_change_taken_as_resolved": "26%"}, "refractive index": {"bar": "missed, with an error in a change of 4.1% among films, against a bar of 3.5% and 19% for predicting no change", "least_change_taken_as_resolved": "7%"}, "dielectric constant κ": {"bar": "missed, with an error in a change of 37% (45% among films), against a bar of 15% and 90% for predicting no change", "least_change_taken_as_resolved": "57%"}, "Tauc gap": {"bar": "missed, with an error in a change of 23%, against a bar of 9% and 39% for predicting no change", "least_change_taken_as_resolved": "26%"}, "mean bond length": {"bar": "missed, with an error in a change of 2.7% among films, against a bar of 2% and 22% for predicting no change", "least_change_taken_as_resolved": "4%"}, "mean coordination number": {"bar": "missed, with an error in a change of 13% (15% among films), against a bar of 10% and 69% for predicting no change", "least_change_taken_as_resolved": "17%"}}}, "known_limit": "In the comparison with measurements, five of nine films with much La or Zr had a calculated κ of 1.6 to 1.8 times the measured one, though two of LaLuO₃ had a third too little. So a rise in κ that comes from adding either may not be real.", "atoms_in_the_cell": {"La": 12, "O": 64, "Zr": 23}, "density_g_per_cm3": 5.789, "youngs_modulus_gpa": 123.151, "mean_coordination": 6.657, "mean_bond_length_angstrom": 2.257, "formation_energy_ev_per_atom": -3.741, "bulk_modulus_gpa": 126.233, "shear_modulus_gpa": 46.041, "failures": [], "structure_from_the_learned_potential": {"cubic_cell_side_angstrom": 11.134, "positions_angstrom": {"La": [[1.223, 5.416, 2.462], [7.736, 1.201, 5.502], [5.034, 7.637, 7.886], [9.957, 9.588, 10.049], [10.988, 0.238, 6.793], [10.985, 4.3, 6.774], [8.718, 2.446, 9.115], [5.642, 8.914, 0.009], [10.806, 9.513, 3.725], [8.278, 0.258, 1.843], [4.915, 1.72, 0.316], [3.594, 1.229, 5.885]], "O": [[6.796, 2.972, 1.808], [7.615, 4.833, 10.787], [3.326, 2.892, 7.496], [7.056, 3.505, 7.677], [10.855, 4.416, 4.131], [0.743, 8.629, 0.22], [5.491, 5.482, 1.912], [3.264, 0.412, 1.844], [9.685, 4.873, 8.76], [6.447, 1.592, 9.558], [4.731, 1.546, 3.667], [6.755, 9.32, 7.034], [4.9, 3.853, 10.098], [1.286, 4.216, 8.592], [4.145, 7.389, 5.829], [6.479, 6.923, 9.793], [0.369, 0.297, 1.987], [3.879, 3.263, 1.804], [9.55, 2.406, 2.08], [10.317, 6.909, 6.011], [2.75, 6.436, 3.87], [1.741, 5.956, 6.512], [4.132, 6.876, 10.596], [7.778, 7.339, 4.59], [1.356, 2.988, 10.773], [5.942, 10.89, 1.298], [6.601, 3.139, 4.843], [9.595, 9.682, 5.773], [1.698, 5.751, 0.228], [4.773, 9.928, 8.859], [3.889, 10.26, 4.807], [4.903, 8.507, 3.042], [9.558, 0.519, 3.895], [3.61, 1.227, 9.605], [3.352, 3.634, 4.426], [0.615, 6.735, 9.159], [7.296, 6.549, 7.283], [8.733, 4.717, 5.779], [11.053, 1.991, 8.315], [9.349, 8.01, 8.182], [2.66, 8.278, 8.463], [10.059, 2.282, 5.731], [6.916, 10.857, 3.871], [9.164, 7.448, 10.659], [10.226, 5.475, 1.017], [8.233, 5.576, 2.69], [3.185, 9.412, 10.944], [4.897, 4.986, 7.11], [1.365, 8.839, 5.631], [2.102, 0.475, 7.575], [1.416, 1.384, 4.527], [10.546, 7.186, 3.089], [1.241, 0.241, 10.491], [8.473, 0.493, 7.72], [5.629, 1.171, 7.061], [1.885, 9.102, 2.844], [7.406, 9.933, 9.998], [7.106, 7.685, 1.518], [0.476, 9.603, 8.318], [5.543, 5.429, 4.473], [0.996, 2.93, 2.268], [9.522, 0.714, 10.911], [9.959, 3.333, 10.893], [9.405, 9.315, 1.721]], "Zr": [[8.367, 6.4, 9.127], [2.697, 10.359, 9.083], [8.356, 8.289, 6.423], [6.612, 10.891, 8.429], [1.894, 2.286, 8.919], [1.784, 10.189, 1.131], [0.004, 1.738, 0.522], [5.107, 10.676, 3.2], [5.579, 5.468, 11.012], [0.256, 4.806, 10.215], [5.212, 2.903, 8.298], [9.145, 7.291, 1.488], [3.421, 5.408, 5.592], [9.482, 5.944, 4.395], [0.672, 7.754, 7.318], [6.221, 6.983, 3.188], [2.128, 7.464, 10.374], [10.748, 2.187, 3.816], [6.774, 4.811, 6.136], [2.701, 2.079, 2.921], [8.615, 4.07, 1.27], [2.994, 8.433, 4.474], [5.42, 3.665, 3.221]]}}, "structure_relaxed_by_dft": {"cubic_cell_side_angstrom": 11.116, "positions_angstrom": {"La": [[1.224, 5.43, 2.471], [7.738, 1.182, 5.506], [5.021, 7.604, 7.884], [9.923, 9.59, 10.026], [10.987, 0.237, 6.765], [10.954, 4.295, 6.762], [8.71, 2.436, 9.095], [5.63, 8.891, 0.029], [10.787, 9.487, 3.716], [8.257, 0.27, 1.844], [4.921, 1.719, 0.318], [3.59, 1.242, 5.858]], "O": [[6.774, 2.955, 1.778], [7.596, 4.816, 10.75], [3.316, 2.914, 7.459], [7.044, 3.483, 7.667], [10.839, 4.405, 4.129], [0.74, 8.614, 0.231], [5.472, 5.47, 1.916], [3.276, 0.403, 1.841], [9.674, 4.862, 8.741], [6.457, 1.579, 9.567], [4.711, 1.545, 3.662], [6.739, 9.305, 7.023], [4.883, 3.851, 10.081], [1.292, 4.217, 8.574], [4.161, 7.374, 5.81], [6.471, 6.906, 9.775], [0.402, 0.326, 2.005], [3.865, 3.253, 1.797], [9.517, 2.402, 2.088], [10.299, 6.884, 6.0], [2.752, 6.425, 3.868], [1.738, 5.965, 6.506], [4.126, 6.87, 10.564], [7.766, 7.339, 4.57], [1.371, 2.99, 10.755], [5.941, 10.874, 1.299], [6.596, 3.115, 4.833], [9.587, 9.664, 5.767], [1.701, 5.746, 0.234], [4.768, 9.902, 8.869], [3.877, 10.252, 4.809], [4.881, 8.502, 3.015], [9.559, 0.503, 3.894], [3.63, 1.256, 9.557], [3.336, 3.623, 4.415], [0.61, 6.721, 9.146], [7.289, 6.534, 7.266], [8.715, 4.707, 5.768], [11.032, 1.993, 8.305], [9.346, 7.997, 8.159], [2.653, 8.269, 8.436], [10.016, 2.28, 5.727], [6.896, 10.849, 3.876], [9.157, 7.434, 10.635], [10.209, 5.466, 1.005], [8.218, 5.561, 2.681], [3.181, 9.396, 10.931], [4.89, 4.984, 7.112], [1.349, 8.841, 5.625], [2.115, 0.481, 7.554], [1.404, 1.397, 4.535], [10.535, 7.169, 3.084], [1.258, 0.261, 10.483], [8.468, 0.463, 7.731], [5.614, 1.159, 7.063], [1.886, 9.089, 2.843], [7.4, 9.894, 9.994], [7.083, 7.648, 1.508], [0.486, 9.605, 8.317], [5.532, 5.407, 4.473], [0.984, 2.947, 2.254], [9.507, 0.713, 10.89], [9.951, 3.326, 10.879], [9.385, 9.309, 1.717]], "Zr": [[8.357, 6.387, 9.109], [2.7, 10.341, 9.057], [8.334, 8.275, 6.405], [6.6, 10.86, 8.433], [1.892, 2.291, 8.896], [1.785, 10.172, 1.131], [0.016, 1.737, 0.511], [5.089, 10.659, 3.194], [5.566, 5.457, 10.999], [0.262, 4.81, 10.201], [5.189, 2.886, 8.297], [9.131, 7.289, 1.478], [3.418, 5.39, 5.591], [9.456, 5.924, 4.379], [0.649, 7.74, 7.302], [6.193, 6.969, 3.194], [2.129, 7.456, 10.353], [10.726, 2.19, 3.809], [6.758, 4.787, 6.135], [2.678, 2.073, 2.897], [8.598, 4.06, 1.255], [2.985, 8.426, 4.48], [5.405, 3.649, 3.22]]}}, "run_times": ["melt and quench on the learned potential PET-MAD-S 1.6 (with VASP's single points, to correct its pressure), 6 runs (99 to 102 atoms): 5,118 to 9,696 s each on 4 vCPUs (AMD EPYC).", "r²SCAN+rVV10 relaxation in VASP, 6 runs (99 to 102 atoms): 401 to 1,332 s each on 16 vCPUs (AMD EPYC, Intel Xeon).", "r²SCAN response to a field in VASP, 4 runs (99 to 102 atoms): 1,624 to 4,077 s each on 16 vCPUs (AMD EPYC, Intel Xeon).", "r²SCAN+rVV10 force constants in VASP, 4 runs (99 to 102 atoms): 831 to 1,264 s each on 16 vCPUs (AMD EPYC).", "r²SCAN+rVV10 elastic constants in VASP, 6 runs (99 to 102 atoms): 1,234 to 2,206 s each on 16 vCPUs (AMD EPYC, Intel Xeon).", "HSE06 levels in VASP, 4 runs (99 to 102 atoms): 348 to 581 s each on 16 vCPUs (AMD EPYC).", "r²SCAN optical spectrum in VASP, 4 runs (99 to 102 atoms): 794 to 1,352 s each on 16 vCPUs (AMD EPYC, Intel Xeon)."]}